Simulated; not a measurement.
{"formula": "Ag2CrF5", "space_group": "Immm", "property": "dielectric response", "method": {"name": "r²SCAN+U (U = 1 eV on Cr) finite displacements for the vibrations and the Born charges, by forces and Berry phases, and HSE06 perturbation theory for the electronic permittivity, at 0 K, in its magnetic order and averaged over that order's domains", "program": "dft", "known_error": "In our tests of this method on magnetic insulators in which HSE06 gave a value, most of them with a U, the electronic permittivity was typically 5% from the measured one (12 crystals, whose mean errors reached 10%), and the static one typically 7% (15, many measured at room temperature, whose mean errors reached 21%)."}, "notes": ["Perturbation theory here doesn't take r²SCAN with spin, so the electronic permittivity is HSE06's, on the same structure.", "The indices and the reflectance, at normal incidence, hold well below the gap and above the vibrations, and the polarisability is by Clausius and Mossotti's relation. A single permittivity is a mean over directions, and the single index and the reflectance follow from the mean electronic permittivity. The principal indices are listed lowest first, and the birefringence is their spread.", "Tensors have x along a and y in the plane of a and b, and a Born tensor is that of the atom at its site's listed position, with a row for each direction of the field. An element's sites are numbered in the structure's order.", "The listed frequencies are harmonic, at Γ and transverse, with each degenerate set given once. Stability away from Γ wasn't calculated.", "The remaining notes are on the crystal's structure and ground state.", "In our tests on five chlorides and bromides, the gap in r²SCAN with a U was up to 1.5 eV too narrow. We have tested no fluoride, whose gap may be several eV too narrow.", "r²SCAN+U can choose the wrong magnetic order, or give one to a crystal that really has none."], "structure": {"cell": {"a": 3.854, "b": 5.616, "c": 10.031}, "sites": [["Ag", "4i", 0, 0, 0.3532], ["Cr", "2a", 0, 0, 0], ["F", "2b", 0, 0.5, 0.5], ["F", "8l", 0, 0.2393, 0.1342]], "relaxed_in": "r²SCAN+U (U = 1 eV on Cr)", "starting_structure": "a calculated one from the Alexandria database"}, "values": {"static_permittivity": 6.83, "electronic_permittivity": 2.74, "ionic_permittivity": 4.09, "refractive_index": 1.65, "principal_refractive_indices": [1.631, 1.658, 1.675], "birefringence": 0.044, "reflectance_below_the_gap": 0.061, "electronic_polarisability_Å3_per_formula_unit": 9.51, "static_permittivity_tensor": [[5.69, 0, 0], [0, 7.23, 0], [0, 0, 7.58]], "electronic_permittivity_tensor": [[2.66, 0, 0], [0, 2.75, 0], [0, 0, 2.81]], "born_charges_e": [{"site": "Ag", "mean": 1.4, "tensor": [[1.53, 0, 0], [0, 1.47, 0], [0, 0, 1.21]]}, {"site": "Cr", "mean": 3.29, "tensor": [[3.27, 0, 0], [0, 3.49, 0], [0, 0, 3.1]]}, {"site": "F1", "mean": -1.26, "tensor": [[-2.46, 0, 0], [0, -0.79, 0], [0, 0, -0.52]]}, {"site": "F2", "mean": -1.21, "tensor": [[-0.97, 0, 0], [0, -1.41, -0.43], [0, -0.23, -1.25]]}], "infrared_active_frequencies_cm-1": [97, 122, 142, 199, 211, 266, 289, 300, 503, 518, 541], "permittivity_that_each_adds": [1.17, 0.95, 0.32, 0.11, 0.07, 0.06, 0.44, 0.12, 0.37, 0.22, 0.25], "other_optical_frequencies_cm-1": [75, 85, 93, 120, 178, 184, 246, 267, 440, 518], "highest_polar_longitudinal_frequency_cm-1": 624}, "ground_state": {"method": "r²SCAN+U", "program": "dft", "energy_above_hull_meV_per_atom": 0, "magnetic_order": "antiferromagnetic"}, "notes_on_the_results": {"notes": ["Of the 4.09 that the ions add to the mean permittivity, 1.17 comes from the vibration at 97 cm⁻¹ (kinetic energy 44% F, 39% Ag and 17% Cr), 0.95 from that at 122 cm⁻¹ (47% F, 36% Ag and 17% Cr) and 0.44 from that at 289 cm⁻¹ (72% F and 25% Cr). The polar vibrations' mean frequency, weighted by what each adds and taken over inverse squares, is 137 cm⁻¹.", "The lowest optical vibration's kinetic energy is 91% Ag, and the highest one's 77% F and 23% Cr.", "The structure's symmetry forbids piezoelectricity.", "For comparison, the crystal was relaxed again and calculated wholly in PBEsol, with a U of 2.8 eV on Cr. Its volume there is 1.0% smaller, and its space group is C2/c. Its gap on the k-mesh is then 1.31 eV. That gives a mean electronic permittivity of 3.35 and a static one of 8.06, with the lowest vibration at 28 cm⁻¹. That relaxation, and any run in PBEsol with phonons or Berry phases, count in this record's times, but not in its values.", "The remaining notes are on the crystal's structure and ground state.", "The crystal's relaxation began in space group C2/c with 16 atoms in the primitive cell, and ended within 0.03 Å of the higher symmetry of space group Immm."]}, "run_times": {"this_property": ["r²SCAN+U finite-difference Γ-point phonons with their ground state (16 atoms, 72 k-points, spin-polarised): 5.1 min on 16 vCPUs (AMD EPYC).", "r²SCAN+U single point with Berry-phase polarisation, 25 runs (16 atoms, 100 k-points, spin-polarised): 7 to 42 s each on 16 vCPUs, summing to 7.9 min.", "HSE06 single point (16 atoms, 30 k-points, spin-polarised): 39 s on 16 vCPUs (Intel Xeon).", "HSE06 DFPT permittivity and Born charges with their ground state (16 atoms, 30 k-points, further k-points of its own for the field's response, spin-polarised): 11 min on 32 vCPUs (Intel Xeon).", "PBEsol+U single point (16 atoms, 48 k-points, spin-polarised): 17 s on 4 vCPUs (AMD EPYC).", "PBEsol+U relaxation, 2 runs (16 atoms, spin-polarised): 23 s (200 k-points, 2 steps) and 25 s (48 k-points, 13 steps) on 16 vCPUs (AMD EPYC).", "PBEsol+U single point with band energies, 2 runs (16 atoms, 200 k-points, spin-polarised): 19 s (bands at 23 k-points) and 29 s (bands at 154 k-points) on 16 vCPUs (AMD EPYC).", "PBEsol+U DFPT Γ-point phonons, permittivity and Born charges with their ground state (16 atoms, 108 k-points, further k-points of its own for the field's response, spin-polarised): 6.0 min on 16 vCPUs (Intel Xeon).", "Together these used 11 vCPU-hours."]}}